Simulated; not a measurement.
{"formula": "Bi2Cu(SeO3)4", "space_group": "P2_1/c", "property": "effective masses", "method": {"name": "r²SCAN without spin–orbit coupling or phonons, as the bare bands' conductivity masses, averaged over each edge's carriers at 300 K", "program": "The DFT code and BoltzTraP2 26.3.1", "known_error": "We have no test on magnets or on bands as narrow as its electrons' and holes', whose masses depend strongly on the functional, and whose real carriers often hop as small polarons."}, "notes": ["A carrier's mass is the harmonic mean over directions.", "The distance to the next band is the least at one k-point, among the states within 0.1 eV of the edge.", "Spin–orbit coupling on its heavy atoms can change the masses markedly.", "The moments are held in their order, which a real crystal may have lost at 300 K. Another order, even of nearly the same energy, can halve or double a heavy mass.", "Values are capped at 50 mₑ. A heavier mass is only rough, and the interpolation's noise can make it far too light.", "Coordinates of k are in the reciprocal axes of the conventional cell.", "The remaining notes are on the crystal's structure and ground state.", "r²SCAN can choose the wrong magnetic order, or give one to a crystal that really has none."], "caution": "Some of these results are doubtful; see the notes after them.", "structure": {"cell": {"a": 4.437, "b": 15.987, "c": 8.222, "beta": 95.18}, "sites": [["Bi", "4e", 0.4932, 0.2282, 0.9579], ["Cu", "2a", 0, 0, 0], ["Se", "4e", 0.0262, 0.6281, 0.8714], ["Se", "4e", 0.4494, 0.5707, 0.2569], ["O", "4e", 0.0509, 0.2194, 0.5239], ["O", "4e", 0.0724, 0.1496, 0.8265], ["O", "4e", 0.2084, 0.0245, 0.2143], ["O", "4e", 0.3291, 0.5714, 0.4476], ["O", "4e", 0.4064, 0.6499, 0.8856], ["O", "4e", 0.4583, 0.1764, 0.2389]], "relaxed_in": "r²SCAN", "starting_structure": "a calculated one from the Materials Project"}, "values": {"electron_mass_mₑ": 21, "electron_masses_by_direction_mₑ": {"at 3° from a": 8.0, "at 3° from the normal to the ab plane": "over 50", "along b": "over 50"}, "electron_density_of_states_mass_mₑ": 8.7, "effective_density_of_conduction_states_at_300_K_per_cm3": 6.5e+20, "conduction_bottom_at": "zone-boundary point k = (0, 0.5, 0)", "distance_to_the_next_conduction_band_of_its_spin_eV": 1.88, "hole_mass_mₑ": 22, "hole_masses_by_direction_mₑ": {"at 4° from a": 10, "at 4° from the normal to the ab plane": 30, "along b": "over 50"}, "hole_density_of_states_mass_mₑ": 11, "effective_density_of_valence_states_at_300_K_per_cm3": 9.6e+20, "valence_top_at": "near k = (0.29, 0.03, 0.07)", "distance_to_the_next_valence_band_of_its_spin_eV": 0.3}, "ground_state": {"method": "r²SCAN", "program": "dft", "energy_above_hull_meV_per_atom": 0, "magnetic_order": "antiferromagnetic", "kind_of_order_is_decided_in_this_method": false}, "notes_on_the_results": {"notes": ["Electrons, whose edge lies at the zone-boundary point k = (0, 0.5, 0): 7.95 mₑ at 3° from a, 64 at 3° from the normal to the ab plane and 16000 along b, with a harmonic mean of 21.2. Their density-of-states mass, with all bands and valleys, is 8.74 mₑ. At the edge's own wavevector, the next band of its spin lies 2.19 eV higher. Among the states within 0.1 eV of the edge, that vertical distance falls to about 1.88 eV.", "Holes, whose edge lies at a point near k = (0.29, 0.03, 0.07): 10.2 mₑ at 4° from a, 30.3 at 4° from the normal to the ab plane and 150 along b, with a harmonic mean of 21.8. Their density-of-states mass, with all bands and valleys, is 11.3 mₑ. At the edge's own wavevector, the next band of its spin lies 0.40 eV lower. Among the states within 0.1 eV of the edge, that vertical distance falls to about 0.30 eV.", "HSE06 puts the conduction bottom at Γ, so the electrons' masses may differ from these.", "The gap of these bands, 1.77 eV, is well under HSE06's, 3.86, but HSE06 can overstate the gaps of such compounds, so either may be the nearer.", "The remaining notes are on the crystal's structure and ground state.", "The magnetic order is undecided, since the lowest states are too close to rank with confidence.", "The gap depends on the order: in r²SCAN and on the same k-points, another state, with a net moment of 1.0 μB per formula unit, has a gap that is 0.12 eV narrower.", "Without a U, the gap in r²SCAN of a compound with moments on an open d shell can be several times too narrow."]}, "run_times": {"this_property": ["r²SCAN single point with band energies, 5 runs (38 atoms, 72 k-points, spin-polarised): from 62 s (bands at 2 k-points) to 3.5 min (bands at 320 k-points) on 16 vCPUs (AMD EPYC), summing to 12 min.", "BoltzTraP2, band interpolation and Boltzmann transport (38 atoms, 6 bands, 283 irreducible k-points): 3 s on 4 vCPUs (Intel Xeon).", "Together these used 3.2 vCPU-hours."]}}